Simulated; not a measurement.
{"formula": "K3Ce3HfSe8", "space_group": "R-3m", "property": "electric field gradients and quadrupole couplings", "method": {"name": "r²SCAN+rVV10", "program": "dft", "known_error": "In our tests on 74 crystals, none a known magnet or with a U, 83 quadrupole couplings lay typically 10% from the measured ones, but small ones can be far off, and in four salts with nearly degenerate d orbitals Fe's Mössbauer splittings were mostly 1.6 to 3 times too large."}, "notes": ["The gradients are for atoms at rest. Vzz is the tensor's principal value of largest size. A coupling is the size of eQVzz/h, for the isotope's tabulated quadrupole moment Q (Stone, IAEA, INDC(NDS)-0833, 2021). A site's number counts its element's sites in the structure's order.", "Spin–orbit coupling is left out, which can move the gradients at and beside Ce and Hf. In our tests it moved some heavy elements' by next to nothing, and Bi's in Bi₂Se₃ by over half.", "The gradients are those of the magnetic state, whose order, uneven filling of the orbitals or slight distortion can give a site a gradient or an asymmetry that the structure's symmetry forbids. Where it makes a site's atoms differ, the largest is given. An NQR line leaves out the hyperfine field of that order, which would split it.", "The remaining notes are on the crystal's structure and ground state.", "r²SCAN leaves the 4f electron of trivalent Ce at the Fermi level, which can make an insulator a metal. A partly filled 4f shell has several states in r²SCAN, and a calculation can end in one that is up to 0.1 eV per atom above the lowest.", "Beside the open 4f shell of trivalent Ce, Eu or Yb, the gap in r²SCAN+rVV10 usually opens at the 4f levels, and was 4 to 8 times too narrow in our tests on five oxides.", "r²SCAN+rVV10 can choose the wrong magnetic order, or give one to a crystal that really has none."], "caution": "The crystal's structure or ground state is in some doubt; see the notes after the results.", "values": {"sites": {"K": {"Vzz_1e21_V_per_m2": -1.38, "asymmetry": 0.1, "Vzz_axis": "along c", "isotope": "39K", "quadrupole_coupling_size_MHz": 2.01, "highest_NQR_line_MHz": 1.01}, "Ce": {"Vzz_1e21_V_per_m2": null}, "Hf": {"Vzz_1e21_V_per_m2": 0.62, "asymmetry": 0.0, "isotope": "177Hf", "quadrupole_coupling_size_MHz": 50.6, "highest_NQR_line_MHz": 10.8}, "Se1": {"Vzz_1e21_V_per_m2": 2.48, "asymmetry": 0.0}, "Se2": {"Vzz_1e21_V_per_m2": 5.25, "asymmetry": 0.34}}}, "structure": {"cell": {"a": 8.49, "c": 22.971}, "sites": [["K", "9d", 0.5, 0, 0.5], ["Ce", "9e", 0.5, 0, 0], ["Hf", "3a", 0, 0, 0], ["Se", "6c", 0, 0, 0.2615], ["Se", "18h", 0.1526, 0.8474, 0.0666]], "relaxed_in": "r²SCAN+rVV10", "starting_structure": "a calculated one from the Alexandria database"}, "ground_state": {"method": "r²SCAN+rVV10", "program": "dft", "energy_above_hull_meV_per_atom": 25, "magnetic_order": "ferromagnetic", "kind_of_order_is_decided_in_this_method": false}, "notes_on_the_results": {"notes": ["In 10²¹ V/m², Vzz comes out as +5.27 (asymmetry 0.02) at Ce. That isn't given as a value, since the f shell may be partly filled, and this calculation can't be relied on for which of its orbitals are filled.", "Among the atoms of K, Vzz lies along 3 different directions.", "The remaining notes are on the crystal's structure and ground state.", "The magnetic order is undecided, since the lowest states are too close to rank with confidence.", "The gap depends on the order: in r²SCAN+rVV10 and on the same k-points, another state, with opposed spins and no net moment, has a gap that is 0.07 eV wider.", "The magnetic order is in doubt, since the runs that ranked the orders may have filled the orbitals differently."]}, "run_times": {"this_property": ["r²SCAN+rVV10 single point with electric field gradients (15 atoms, 108 k-points, spin-polarised): 10 min on 16 vCPUs (Intel Xeon)."]}}